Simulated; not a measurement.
{"formula": "Si2ON2", "space_group": "Cmc2_1", "property": "a dopant's or impurity's charge states, levels and formation energy", "of": {"defect": "Ir on Si's site"}, "series": ["Guests on Si's site in Si2ON2 (Cmc2_1)", "Ir on Si's site in different crystals"], "results": {"r²SCAN": {"method": {"name": "r²SCAN supercell at one k-point, searched from several starting structures in PBEsol, corrected for its size, and set against HSE06's band edges, with the energies of the states that are stable or nearly so from a larger supercell of 160 atoms", "program": "VASP 6.6.1 for the supercells and the alignment of the band edges, and our DFT code for the host's permittivities, gap in HSE06 and competing phases, with our own scripts for the search, the relaxations and the size correction", "known_error": "As it's run here, against 33 measured levels of 4d and 5d metals on a site (21 in Si or Ge), this method was 0.18 eV off on average, or 14% of the gap (35% at worst), and mostly too high, where guessing mid-gap is 26% off. Any that it didn't find in the gap (5) count as at its edge. That passed our mark. The tests of the method as it's run here weren't blind: the calculation, and our rules for which values count, were refined after results on those cases had been seen, though nothing was fitted to them. Formation energies were checked only for 8 interstitial 3d metals in Si, and were 0.43 eV (16%) from measured ones on average, and mostly too low.", "formation_energies": "They are VASP's, all lowered by 0.15 eV, which is our DFT code's difference from it on single points at a charge of 0, each with its own elements. That is because VASP's PAW files here are lighter. At a charge of +2 the shifted energy still lies about 0.11 eV above our DFT code's."}, "values": {"host_band_gap_in_HSE06_eV": 6.62, "stable_charges": [2, 1, 0, -1, -2, -3, -4], "transition_levels": [{"charges": "+2/+1", "above_valence_band_eV": 0.23, "below_conduction_band_eV": 6.38}, {"charges": "+1/0", "above_valence_band_eV": 2.12, "below_conduction_band_eV": 4.49}, {"charges": "0/-1", "above_valence_band_eV": 3.49, "below_conduction_band_eV": 3.13}, {"charges": "-1/-2", "above_valence_band_eV": 4.38, "below_conduction_band_eV": 2.23}, {"charges": "-2/-3", "above_valence_band_eV": 4.92, "below_conduction_band_eV": 1.7}, {"charges": "-3/-4", "above_valence_band_eV": 6.05, "below_conduction_band_eV": 0.57}], "formation_energy_with_fermi_level_at_valence_band_top_eV": {"+2": 4.5, "+1": 4.73, "0": 6.86, "-1": 10.35, "-2": 14.73, "-3": 19.65, "-4": 25.7}, "formation_energy_with_fermi_level_in_mid_gap_eV": 6.86, "growth_for_these_energies": {"favours_the_defect": "most", "chemical_potentials_from_elements_at_0_K_eV": {"Ir": -0.01, "Si": -1.69}, "in_equilibrium_with": ["N₂ gas at 1000 K and 1 bar", "solid Ir₃Si₂ (structure by analogy)", "solid SiO₂ from the Materials Project"]}, "unpaired_electrons": {"+2": 1, "+1": 0, "0": 1, "-1": null, "-2": 1, "-3": 2, "-4": 1}, "capture_of_a_carrier": {"charge_before": -1, "captures": "hole", "zero_phonon_line_eV": 3.49, "relaxation_energy_eV": 0.95, "mean_phonon_energy_meV": 78, "huang_rhys_factor": null, "classical_barrier_to_nonradiative_capture_eV": 1.71, "emission_peak_if_radiative_eV": 2.54, "emission_width_at_300_K_eV": 0.67}}, "bader_charges": {"method": "Bader's partition of r²SCAN's density in our DFT code, on VASP's structures and spins, in units of e. They are usually much smaller than formal charges.", "by_the_cell's_charge": {"+2": {"guest": 1.71, "atom_that_it_replaces": 3.26, "nearest_neighbours": [{"element": "O", "count": 1, "mean_charge": -1.14, "in_the_perfect_crystal": -1.7}, {"element": "N", "count": 3, "mean_charge": -1.65, "in_the_perfect_crystal": -2.41}]}, "+1": {"guest": 1.58, "atom_that_it_replaces": 3.26, "nearest_neighbours": [{"element": "O", "count": 1, "mean_charge": -1.21, "in_the_perfect_crystal": -1.7}, {"element": "N", "count": 3, "mean_charge": -1.8, "in_the_perfect_crystal": -2.41}]}, "0": {"guest": 1.37, "atom_that_it_replaces": 3.26, "nearest_neighbours": [{"element": "O", "count": 1, "mean_charge": -1.31, "in_the_perfect_crystal": -1.7}, {"element": "N", "count": 3, "mean_charge": -1.93, "in_the_perfect_crystal": -2.41}]}, "−1": {"guest": 1.15, "atom_that_it_replaces": 3.26, "nearest_neighbours": [{"element": "O", "count": 1, "mean_charge": -1.45, "in_the_perfect_crystal": -1.7}, {"element": "N", "count": 3, "mean_charge": -2.05, "in_the_perfect_crystal": -2.41}]}, "−2": {"guest": 0.58, "atom_that_it_replaces": 3.26, "nearest_neighbours": [{"element": "Si", "count": 1, "mean_charge": 3.07, "in_the_perfect_crystal": 3.26}, {"element": "O", "count": 1, "mean_charge": -1.46, "in_the_perfect_crystal": -1.7}, {"element": "N", "count": 3, "mean_charge": -2.08, "in_the_perfect_crystal": -2.41}]}, "−3": {"guest": 0.23, "atom_that_it_replaces": 3.26, "nearest_neighbours": [{"element": "Si", "count": 1, "mean_charge": 2.99, "in_the_perfect_crystal": 3.26}, {"element": "O", "count": 1, "mean_charge": -1.49, "in_the_perfect_crystal": -1.7}, {"element": "N", "count": 3, "mean_charge": -2.18, "in_the_perfect_crystal": -2.41}]}, "−4": {"guest": -0.2, "atom_that_it_replaces": 3.26, "nearest_neighbours": [{"element": "Si", "count": 1, "mean_charge": 2.9, "in_the_perfect_crystal": 3.26}, {"element": "O", "count": 1, "mean_charge": -1.5, "in_the_perfect_crystal": -1.7}, {"element": "N", "count": 3, "mean_charge": -2.24, "in_the_perfect_crystal": -2.41}]}}}, "second_code": {"method": "Our DFT code repeated the stable states in r²SCAN as single points on VASP's structures and spins, with its own PAW files and its own energies of the elements. It then searched each for a lower electronic state, with the spin free and the atoms held. The structures, the band edges, any change in a larger supercell and any hydrogen-like estimate are taken from the first calculation, so those aren't checked.", "levels_above_valence_band": {"(+2/+1)": {"VASP_eV": 0.23, "dft_eV": 0.28, "difference_as_percent_of_the_gap": 0.7}, "(+1/0)": {"VASP_eV": 2.12, "dft_eV": 2.19, "difference_as_percent_of_the_gap": 0.9}, "(0/−1)": {"VASP_eV": 3.49, "dft_eV": 3.53, "difference_as_percent_of_the_gap": 0.6}, "(−1/−2)": {"VASP_eV": 4.38, "dft_eV": 4.39, "difference_as_percent_of_the_gap": 0.1}, "(−2/−3)": {"VASP_eV": 4.92, "dft_eV": 4.92, "difference_as_percent_of_the_gap": 0.0}, "(−3/−4)": {"VASP_eV": 6.05, "dft_eV": 6.03, "difference_as_percent_of_the_gap": -0.3}}, "formation_energy_from_the_elements_in_mid_gap": {"VASP_eV": 8.7, "dft_eV": 8.54, "difference_as_percent": -1.8}, "search_by_charge": {"+2": "It found no state more than 0.05 eV lower.", "+1": "It found no state more than 0.05 eV lower.", "0": "It found no state more than 0.05 eV lower.", "−1": "It found no state more than 0.05 eV lower.", "−2": "It found no state more than 0.05 eV lower.", "−3": "It found no state more than 0.05 eV lower.", "−4": "It found no state more than 0.05 eV lower."}}, "g0w0": {"method": "Our DFT code ran G₀W₀ from r²SCAN, without spin–orbit coupling, on the host's own cell, with a k-mesh of 3×3×3, and on the defect's closed shells, with the supercell's 80 sites and one k-point. A closed shell's quasiparticle gives the level with the atoms held, and our own code corrects that for the cell's size, taking its charge as a point. VASP's energy of the relaxation that follows is added where an electron leaves, and subtracted where one arrives. A level that takes several electrons at once is the mean of its steps. These levels weren't converged in the cell's size or checked against measurements, and a d or f level can depend strongly on the functional from which G₀W₀ starts.", "host's_gap_eV": 7.62, "levels": {"(+2/+1)": {"r²SCAN's_level_as_percent_of_HSE06's_gap": 3, "G₀W₀'s_level_above_its_valence_band_eV": 0.54, "as_percent_of_its_gap": 7, "steps": [{"from_charge": 1, "to_charge": 2, "G₀W₀'s_level_with_the_atoms_held_eV": 0.08, "r²SCAN's_relaxation_energy_eV": 0.4, "change_in_a_larger_supercell_eV": 0.06}]}, "(+1/0)": {"r²SCAN's_level_as_percent_of_HSE06's_gap": 32, "G₀W₀'s_level_above_its_valence_band_eV": 2.42, "as_percent_of_its_gap": 32, "steps": [{"from_charge": 1, "to_charge": 0, "G₀W₀'s_level_with_the_atoms_held_eV": 3.3, "r²SCAN's_relaxation_energy_eV": 0.9, "change_in_a_larger_supercell_eV": 0.02}]}, "(0/−1)": {"r²SCAN's_level_as_percent_of_HSE06's_gap": 53, "G₀W₀'s_level_above_its_valence_band_eV": 3.97, "as_percent_of_its_gap": 52, "steps": [{"from_charge": -1, "to_charge": 0, "G₀W₀'s_level_with_the_atoms_held_eV": 2.92, "r²SCAN's_relaxation_energy_eV": 0.95, "change_in_a_larger_supercell_eV": 0.11}]}, "(−1/−2)": {"r²SCAN's_level_as_percent_of_HSE06's_gap": 66, "G₀W₀'s_level_above_its_valence_band_eV": 4.82, "as_percent_of_its_gap": 63, "steps": [{"from_charge": -1, "to_charge": -2, "G₀W₀'s_level_with_the_atoms_held_eV": 6.26, "r²SCAN's_relaxation_energy_eV": 1.29, "change_in_a_larger_supercell_eV": -0.15}]}}}}, "HSE06": {"method": {"name": "HSE06 supercell at one k-point, with the atoms relaxed from where r²SCAN left them after a search in PBEsol, and also from where the other hybrid did, and corrected for its size, with r²SCAN's changes of energy in a larger supercell of 160 atoms", "program": "Our DFT code, after the semilocal runs in VASP 6.6.1, with our own scripts for the search, the relaxations and the size correction", "known_error": "As it's run here, against 33 measured levels of 4d and 5d metals on a site (21 in Si or Ge), this method was 0.12 eV off on average, or 10% of the gap (32% at worst), and mostly too high, where guessing mid-gap is 26% off. Any that it didn't find in the gap (6) count as at its edge. That passed our mark. The tests of the method as it's run here weren't blind: the calculation, and our rules for which values count, were refined after results on those cases had been seen, though nothing was fitted to them."}, "values": {"host_band_gap_eV": 6.6, "stable_charges": [1, 0, -1, -2, -3, -4], "transition_levels": [{"charges": "+1/0", "above_valence_band_eV": 1.95, "below_conduction_band_eV": 4.65}, {"charges": "0/-1", "above_valence_band_eV": 3.29, "below_conduction_band_eV": 3.3}, {"charges": "-1/-2", "above_valence_band_eV": 4.49, "below_conduction_band_eV": 2.11}, {"charges": "-2/-3", "above_valence_band_eV": 4.85, "below_conduction_band_eV": 1.75}, {"charges": "-3/-4", "above_valence_band_eV": 5.95, "below_conduction_band_eV": 0.64}]}}, "DD-RSH-CAM": {"method": {"name": "DD-RSH-CAM supercell at one k-point, with the atoms relaxed from where r²SCAN left them after a search in PBEsol, and also from where the other hybrid did, and corrected for its size, with r²SCAN's changes of energy in a larger supercell of 160 atoms", "program": "Our DFT code, after the semilocal runs in VASP 6.6.1, with our own scripts for the search, the relaxations and the size correction", "known_error": "As it's run here, against 31 measured levels of 4d and 5d metals on a site (21 in Si or Ge), this method was 0.17 eV off on average, or 13% of the gap (32% at worst), and mostly too high, where guessing mid-gap is 25% off. Any that it didn't find in the gap (6) count as at its edge. That passed our mark. It gave no value for 2 more. The tests of the method as it's run here weren't blind: the calculation, and our rules for which values count, were refined after results on those cases had been seen, though nothing was fitted to them."}, "values": {"host_band_gap_eV": 8.13, "stable_charges": [2, 1, 0, -1, -2, -3, -4], "transition_levels": [{"charges": "+2/+1", "above_valence_band_eV": 0.6, "below_conduction_band_eV": 7.53}, {"charges": "+1/0", "above_valence_band_eV": 2.65, "below_conduction_band_eV": 5.48}, {"charges": "0/-1", "above_valence_band_eV": 4.15, "below_conduction_band_eV": 3.98}, {"charges": "-1/-2", "above_valence_band_eV": 5.63, "below_conduction_band_eV": 2.5}, {"charges": "-2/-3", "above_valence_band_eV": 5.89, "below_conduction_band_eV": 2.24}, {"charges": "-3/-4", "above_valence_band_eV": 7.08, "below_conduction_band_eV": 1.05}], "capture_of_a_carrier": {"charge_before": -1, "captures": "hole", "zero_phonon_line_eV": 4.15, "relaxation_energy_eV": 1.07, "mean_phonon_energy_meV": 83, "huang_rhys_factor": null, "classical_barrier_to_nonradiative_capture_eV": 2.21, "emission_peak_if_radiative_eV": 3.08, "emission_width_at_300_K_eV": 0.73}}}}, "formation_energy_from_the_elements_in_mid_gap": {"about": "The guest comes from its element at 0 K, and any atom that it replaces returns to its own, so no compound limits their chemical potentials. The Fermi level is in the middle of HSE06's gap, and each method has its own lowest charge there. The elements have r²SCAN's structures and magnetic orders in each method, but for weak moments and moves worth under 0.05 eV, and any change that r²SCAN found in a larger supercell is added in each. Unless it's noted otherwise, the r²SCAN and rev-vdW-DF2 values are VASP's, shifted by our DFT code's difference from it on single points in r²SCAN. The HSE06 value comes from the same code and supercells as its levels, with no dispersion forces. The rev-vdW-DF2 value comes from single points in VASP on r²SCAN's structures and spins, at each charge within 0.5 eV of the lowest in r²SCAN. HSE06's and rev-vdW-DF2's formation energies haven't been checked against measurements. The charge in mid-gap is 0 in r²SCAN, −1 in HSE06, 0 in rev-vdW-DF2. HSE06's value rests on elemental Ir, and a hybrid is poorly suited to a metal with partly filled d bands.", "r²SCAN": {"program": "VASP, shifted towards our DFT code", "charge": 0, "energy_eV": 8.54}, "HSE06": {"program": "our DFT code", "charge": -1, "energy_eV": 8.41, "by_charge_with_fermi_level_at_valence_band_top_eV": {"+1": 6.46, "0": 8.41, "−1": 11.71, "−2": 16.19, "−3": 21.05, "−4": 27.0}}, "rev-vdW-DF2": {"program": "VASP, shifted towards our DFT code", "charge": 0, "energy_eV": 8.3}, "agreement": {"on_the_sign": "they agree", "spread_eV": 0.24, "spread_as_percent_of_the_mean_size": 3}}, "explaining_quantities": {"about": "These are for the first supercell, and the charges that came out stable, except those whose energy is only an estimate. Each functional relaxes from the last one's structure, and stops once it's predicted to gain under 8 meV more (16 in r²SCAN, after its first step), so distances may be a few hundredths of an Å off its own minimum, or still the last one's. One k-point can split bonds that should be equal, by as much as 6% for a soft centre in a narrow gap, and so a splitting of that size doesn't show a real distortion. A guest's move off its site may be false too. Orbitals are Kohn–Sham ones at the supercell's one k-point, which misses the band edges, and count from that functional's own valence-band top with no correction for the cell's charge, so they aren't transition levels. The nearest atoms needn't all be bonded.", "host_band_edges_on_r²SCAN's_structure_with_the_mean_potentials_aligned": {"r²SCAN": {"valence_band_top_eV": 0.0, "conduction_band_bottom_eV": 5.63}, "HSE06": {"valence_band_top_eV": -0.72, "conduction_band_bottom_eV": 5.9}}, "host_static_permittivity_in_r²SCAN_principal_values": [5.4, 6.1, 6.5], "r²SCAN": {"moments_and_shares": "within VASP's atomic spheres", "nearest_atoms_of_the_replaced_atom_Å": {"O": [1.62], "N": [1.72, 1.72, 1.73]}, "by_charge": {"+2": {"nearest_atoms_Å": {"O": [1.82], "N": [1.88, 1.9, 1.9]}, "guest_off_its_site_Å": 0.18, "largest_move_of_a_host_atom_Å": 0.46, "the_cell's_moment_μB": 1, "moment_on_the_guest_μB": 0.31, "highest_filled_orbital": {"eV": -0.22, "percent_on_the_guest": 1}, "lowest_empty_orbital": {"eV": 0.26, "percent_on_the_guest": 44}}, "+1": {"nearest_atoms_Å": {"O": [1.83], "N": [1.9, 1.93, 1.95]}, "guest_off_its_site_Å": 0.24, "largest_move_of_a_host_atom_Å": 0.53, "the_cell's_moment_μB": 0, "highest_filled_orbital": {"eV": 0.33, "percent_on_the_guest": 46}, "lowest_empty_orbital": {"eV": 1.86, "percent_on_the_guest": 58}}, "0": {"nearest_atoms_Å": {"O": [1.92], "N": [1.97, 1.97, 1.98]}, "guest_off_its_site_Å": 0.31, "largest_move_of_a_host_atom_Å": 0.68, "the_cell's_moment_μB": 1, "moment_on_the_guest_μB": 0.58, "highest_filled_orbital": {"eV": 1.47, "percent_on_the_guest": 57}, "lowest_empty_orbital": {"eV": 2.56, "percent_on_the_guest": 67}}, "-1": {"is_settled": false, "nearest_atoms_Å": {"N": [2.01, 2.02, 2.04], "O": [2.03]}, "guest_off_its_site_Å": 0.44, "largest_move_of_a_host_atom_Å": 0.73, "the_cell's_moment_μB": 0, "highest_filled_orbital": {"eV": 2.24, "percent_on_the_guest": 70}, "lowest_empty_orbital": {"eV": 3.56, "percent_on_the_guest": 71}}, "-2": {"nearest_atoms_Å": {"N": [1.98, 2.02, 2.16], "O": [2.13], "Si": [2.39]}, "guest_off_its_site_Å": 0.61, "largest_move_of_a_host_atom_Å": 1.39, "the_cell's_moment_μB": 1, "moment_on_the_guest_μB": 0.59, "highest_filled_orbital": {"eV": 2.05, "percent_on_the_guest": 62}, "lowest_empty_orbital": {"eV": 3.14, "percent_on_the_guest": 64}}, "-3": {"nearest_atoms_Å": {"N": [2.02, 2.14, 2.2], "O": [2.13], "Si": [2.29]}, "guest_off_its_site_Å": 0.68, "largest_move_of_a_host_atom_Å": 1.46, "the_cell's_moment_μB": 2, "moment_on_the_guest_μB": 1.16, "highest_filled_orbital": {"eV": 2.65, "percent_on_the_guest": 64}, "lowest_empty_orbital": {"eV": 3.83, "percent_on_the_guest": 74}}, "-4": {"nearest_atoms_Å": {"N": [2.08, 2.2, 2.36], "O": [2.13], "Si": [2.21]}, "guest_off_its_site_Å": 0.74, "largest_move_of_a_host_atom_Å": 1.55, "the_cell's_moment_μB": 1, "moment_on_the_guest_μB": 0.6, "highest_filled_orbital": {"eV": 3.28, "percent_on_the_guest": 80}, "lowest_empty_orbital": {"eV": 4.68, "percent_on_the_guest": 79}}}}, "HSE06": {"moments_and_shares": "Hirshfeld's and Voronoi's, in our DFT code", "nearest_atoms_of_the_replaced_atom_Å": {"O": [1.62], "N": [1.72, 1.72, 1.73]}, "by_charge": {"+1": {"nearest_atoms_Å": {"O": [1.79], "N": [1.87, 1.9, 1.92]}, "guest_off_its_site_Å": 0.24, "largest_move_of_a_host_atom_Å": 0.48, "the_cell's_moment_μB": 0, "highest_filled_orbital": {"eV": 0.26, "percent_on_the_guest": 29}, "lowest_empty_orbital": {"eV": 3.01, "percent_on_the_guest": 45}}, "0": {"nearest_atoms_Å": {"O": [1.88], "N": [1.94, 1.94, 1.95]}, "guest_off_its_site_Å": 0.3, "largest_move_of_a_host_atom_Å": 0.63, "the_cell's_moment_μB": 1, "moment_on_the_guest_μB": 0.59, "highest_filled_orbital": {"eV": 1.45, "percent_on_the_guest": 41}, "lowest_empty_orbital": {"eV": 3.7, "percent_on_the_guest": 52}}, "-1": {"nearest_atoms_Å": {"N": [1.99, 2.0, 2.03], "O": [2.0]}, "guest_off_its_site_Å": 0.43, "largest_move_of_a_host_atom_Å": 0.69, "the_cell's_moment_μB": 0, "highest_filled_orbital": {"eV": 2.18, "percent_on_the_guest": 52}, "lowest_empty_orbital": {"eV": 4.77, "percent_on_the_guest": 56}}, "-2": {"nearest_atoms_Å": {"N": [1.97, 2.0, 2.15], "O": [2.1], "Si": [2.41]}, "guest_off_its_site_Å": 0.6, "largest_move_of_a_host_atom_Å": 1.35, "the_cell's_moment_μB": 1, "moment_on_the_guest_μB": 0.64, "highest_filled_orbital": {"eV": 2.22, "percent_on_the_guest": 47}, "lowest_empty_orbital": {"eV": 4.33, "percent_on_the_guest": 49}}, "-3": {"nearest_atoms_Å": {"N": [2.02, 2.11, 2.18], "O": [2.09], "Si": [2.28]}, "guest_off_its_site_Å": 0.67, "largest_move_of_a_host_atom_Å": 1.44, "the_cell's_moment_μB": 2, "moment_on_the_guest_μB": 1.29, "highest_filled_orbital": {"eV": 2.85, "percent_on_the_guest": 47}, "lowest_empty_orbital": {"eV": 4.96, "percent_on_the_guest": 55}}, "-4": {"nearest_atoms_Å": {"N": [2.06, 2.18, 2.35], "O": [2.1], "Si": [2.2]}, "guest_off_its_site_Å": 0.73, "largest_move_of_a_host_atom_Å": 1.53, "the_cell's_moment_μB": 1, "moment_on_the_guest_μB": 0.7, "highest_filled_orbital": {"eV": 3.33, "percent_on_the_guest": 59}, "lowest_empty_orbital": {"eV": 5.83, "percent_on_the_guest": 56}}}}, "DD-RSH-CAM": {"moments_and_shares": "Hirshfeld's and Voronoi's, in our DFT code", "nearest_atoms_of_the_replaced_atom_Å": {"O": [1.61], "N": [1.72, 1.72, 1.73]}, "by_charge": {"+2": {"nearest_atoms_Å": {"O": [1.78], "N": [1.83, 1.86, 1.86]}, "guest_off_its_site_Å": 0.16, "largest_move_of_a_host_atom_Å": 0.4, "the_cell's_moment_μB": 1, "moment_on_the_guest_μB": 0.23, "highest_filled_orbital": {"eV": -0.26, "percent_on_the_guest": 0}, "lowest_empty_orbital": {"eV": 2.78, "percent_on_the_guest": 27}}, "+1": {"nearest_atoms_Å": {"O": [1.78], "N": [1.85, 1.89, 1.92]}, "guest_off_its_site_Å": 0.22, "largest_move_of_a_host_atom_Å": 0.46, "the_cell's_moment_μB": 0, "highest_filled_orbital": {"eV": 0.1, "percent_on_the_guest": 22}, "lowest_empty_orbital": {"eV": 4.72, "percent_on_the_guest": 45}}, "0": {"nearest_atoms_Å": {"O": [1.87], "N": [1.93, 1.94, 1.95]}, "guest_off_its_site_Å": 0.28, "largest_move_of_a_host_atom_Å": 0.62, "the_cell's_moment_μB": 1, "moment_on_the_guest_μB": 0.62, "highest_filled_orbital": {"eV": 1.21, "percent_on_the_guest": 36}, "lowest_empty_orbital": {"eV": 5.51, "percent_on_the_guest": 50}}, "-1": {"nearest_atoms_Å": {"O": [1.97], "N": [1.99, 2.0, 2.03]}, "guest_off_its_site_Å": 0.43, "largest_move_of_a_host_atom_Å": 0.7, "the_cell's_moment_μB": 0, "highest_filled_orbital": {"eV": 1.99, "percent_on_the_guest": 47}, "lowest_empty_orbital": {"eV": 6.63, "percent_on_the_guest": 56}}, "-2": {"nearest_atoms_Å": {"O": [2.0], "N": [2.02, 2.03, 2.17]}, "guest_off_its_site_Å": 0.47, "largest_move_of_a_host_atom_Å": 0.9, "the_cell's_moment_μB": 1, "moment_on_the_guest_μB": 0.73, "highest_filled_orbital": {"eV": 3.21, "percent_on_the_guest": 52}, "lowest_empty_orbital": {"eV": 7.32, "percent_on_the_guest": 51}}, "-3": {"nearest_atoms_Å": {"N": [2.02, 2.14, 2.21], "O": [2.08], "Si": [2.3]}, "guest_off_its_site_Å": 0.7, "largest_move_of_a_host_atom_Å": 1.45, "the_cell's_moment_μB": 2, "moment_on_the_guest_μB": 1.38, "highest_filled_orbital": {"eV": 2.85, "percent_on_the_guest": 44}, "lowest_empty_orbital": {"eV": 6.89, "percent_on_the_guest": 51}}, "-4": {"nearest_atoms_Å": {"N": [2.07, 2.2, 2.35], "O": [2.09], "Si": [2.2]}, "guest_off_its_site_Å": 0.74, "largest_move_of_a_host_atom_Å": 1.53, "the_cell's_moment_μB": 1, "moment_on_the_guest_μB": 0.75, "highest_filled_orbital": {"eV": 3.49, "percent_on_the_guest": 55}, "lowest_empty_orbital": {"eV": 7.71, "percent_on_the_guest": 53}}}}}, "structure": {"host": {"relaxed_in": "r²SCAN", "relaxed_by": "our DFT code", "cell": {"a": 8.885, "b": 5.501, "c": 4.856}, "sites": [["Si", "8b", 0.1768, 0.1507, 0], ["O", "4a", 0, 0.2111, 0.0515], ["N", "8b", 0.2182, 0.1241, 0.6551]], "starting_structure": "a measured one from the Crystallography Open Database"}, "defect_in_r²SCAN": {"supercell_vectors_Å": [[8.885, -5.501, 0.0], [-8.885, -5.501, 0.0], [0.0, -5.501, -9.712]], "the_16_nearest_atoms_from_the_guest_by_charge_Å": {"+2": [["O", -1.71, 0.57, 0.2], ["N", 1.25, 1.18, 0.75], ["N", 0.51, -1.68, 0.72], ["N", 0.63, -0.31, -1.76], ["Si", 0.12, -1.79, 2.44], ["Si", 1.52, 0.98, 2.48], ["Si", 1.52, 1.02, -2.52], ["Si", 0.13, -1.84, -2.51], ["Si", 1.52, 2.73, -0.08], ["N", 0.52, -0.25, 3.12], ["N", 1.05, 2.47, -1.71], ["O", -1.44, -1.96, -2.16], ["Si", -3.25, -0.09, -0.05], ["Si", 1.47, -2.92, -0.09], ["O", -1.45, -2.07, 2.61], ["N", 1.03, -3.05, -1.73]], "+1": [["O", -1.7, 0.59, 0.32], ["N", 1.3, 1.14, 0.78], ["N", 0.74, -0.37, -1.74], ["N", 0.49, -1.73, 0.74], ["Si", 0.18, -1.81, 2.45], ["Si", 1.57, 0.97, -2.47], ["Si", 0.21, -1.85, -2.46], ["Si", 1.57, 0.94, 2.49], ["Si", 1.56, 2.67, -0.04], ["N", 1.11, 2.43, -1.68], ["Si", -3.2, -0.09, 0.0], ["O", -1.37, -1.98, -2.13], ["N", 0.59, -0.29, 3.16], ["Si", 1.47, -2.92, -0.05], ["O", -1.4, -2.08, 2.69], ["N", 1.07, -3.1, -1.7]], "0": [["O", -1.64, 0.79, 0.63], ["N", 0.55, -1.72, 0.79], ["N", 1.3, 1.22, 0.83], ["N", 0.93, -0.32, -1.71], ["Si", 0.36, -1.76, -2.42], ["Si", 0.27, -1.73, 2.48], ["Si", -3.05, 0.09, 0.14], ["O", -1.23, -1.9, -2.08], ["Si", 1.69, 1.03, -2.4], ["Si", 1.63, 1.02, 2.49], ["Si", 1.62, 2.7, 0.03], ["N", 1.2, 2.5, -1.63], ["Si", 1.57, -2.83, 0.01], ["N", 0.71, -0.23, 3.22], ["N", -3.21, -0.11, -1.57], ["O", -1.31, -1.97, 2.78]], "-1, not settled": [["N", 0.47, -1.67, 1.01], ["N", 1.26, 1.2, 1.02], ["O", -1.54, 0.64, 1.15], ["N", 1.28, -0.32, -1.56], ["O", -1.09, -1.5, -1.7], ["Si", 0.5, -1.64, -2.19], ["Si", -2.93, 0.19, 0.49], ["Si", 1.8, 1.1, -2.21], ["N", 1.14, 2.5, -1.41], ["Si", 1.6, 2.67, 0.26], ["Si", 0.22, -1.65, 2.68], ["Si", 1.53, -2.76, 0.26], ["Si", 1.6, 1.04, 2.66], ["N", -3.17, 0.03, -1.24], ["N", 1.17, -3.01, -1.41], ["N", 0.7, -0.19, 3.46]], "-2": [["N", 0.94, -0.1, -1.74], ["N", 0.76, -1.64, 0.9], ["O", -1.31, 0.06, 1.68], ["N", 1.48, 1.31, 0.89], ["Si", -2.37, 0.04, 0.29], ["Si", 0.6, -1.62, -2.36], ["Si", 0.54, -1.61, 2.57], ["O", -0.98, -2.0, -2.17], ["N", -2.85, -0.05, -1.49], ["Si", 1.89, 1.15, -2.33], ["Si", 1.83, -2.7, 0.12], ["Si", 1.84, 2.75, 0.12], ["Si", 1.87, 1.13, 2.5], ["N", 1.51, 2.65, -1.58], ["N", -2.99, -1.47, 0.89], ["N", 1.03, -0.13, 3.32]], "-3": [["N", 0.96, -0.16, -1.77], ["O", -1.29, -0.02, 1.7], ["N", 0.98, -1.69, 0.89], ["N", 1.62, 1.22, 0.86], ["Si", -2.28, -0.01, 0.18], ["Si", 0.65, -1.69, -2.38], ["Si", 0.68, -1.7, 2.52], ["O", -0.93, -2.1, -2.22], ["Si", 1.94, 1.05, -2.35], ["N", -2.87, -0.17, -1.58], ["Si", 1.94, 2.66, 0.09], ["Si", 1.98, 1.04, 2.47], ["N", -2.88, -1.56, 0.8], ["Si", 1.93, -2.78, 0.09], ["N", 1.6, 2.57, -1.61], ["N", 1.14, -0.22, 3.3]], "-4": [["N", 0.95, -0.24, -1.83], ["O", -1.26, -0.14, 1.71], ["N", 1.02, -1.78, 0.81], ["Si", -2.2, -0.21, 0.04], ["N", 1.95, 1.09, 0.78], ["Si", 0.66, -1.77, -2.41], ["Si", 0.73, -1.8, 2.43], ["Si", 1.96, 0.92, -2.41], ["Si", 2.06, 2.54, 0.02], ["Si", 2.1, 0.93, 2.4], ["N", -2.79, -1.73, 0.74], ["N", -2.89, -0.36, -1.69], ["O", -0.9, -2.26, -2.37], ["N", 1.68, 2.47, -1.68], ["N", 1.21, -0.32, 3.22], ["Si", 1.95, -2.89, 0.03]]}}}, "notes": {"on all the methods": ["Charges from +3 to −5 were calculated, in a supercell of 80 atoms whose images lie 10.4 Å apart. There, at one mean-value k-point, away from Γ, VASP relaxed 138 defect structures with PBEsol, and then, with r²SCAN, the best at each charge that the defect held. A relaxation stops, often at its first step in the second functional, once it is predicted to gain under 4 meV more in the first or 8 meV in the second (16 after its first step), and that gain is counted. One that runs out of steps may have up to 50 meV left. The size correction (after Kumagai and Oba) uses a static permittivity of 5.4 to 6.5 by axis. Of the structures in PBEsol, 60 began from random distortions, at charges of +2, +1, 0, −1, −2, −3 and −4. Where PBEsol left other forms near the best there, the lowest few were relaxed in r²SCAN too. Last, ten in PBEsol began from the best structure of a nearby charge. That stage found no clearly lower state that is counted. Since the first supercell's size can decide between close structures, two more of them, at a charge of −1, were relaxed in r²SCAN in a larger one too. No clearly lower state came of that.", "Only the nearest neighbours are listed, so longer bonds may be left out.", "Every value leaves out spin–orbit coupling, which in r²SCAN hardly changes the host's gap. It is strong in the 5d shell of Ir, so any level or spin that involves that shell is less sure.", "The host was relaxed with its symmetry kept. On a coarser k-mesh that both codes took, VASP's gap with the supercell's PAW files differs from our DFT code's in HSE06 by +0.005 eV (+0.1%), and in DD-RSH-CAM by +0.015 eV (+0.2%).", "DD-RSH-CAM's share of exact exchange comes from the electronic permittivity in r²SCAN, and wasn't made self-consistent. Fitted to the screening in the random-phase approximation on r²SCAN's bands, its inverse range is 1.41 Å⁻¹.", "The search can still miss a lower structure. In 91 settled defects of a random sample, twelve further random starting structures at each charge that they held lowered the least energy at some Fermi level by over 0.1 eV in 11, in r²SCAN's first supercell. The median of those falls was 0.4 eV (17% of the gap), and the largest 1.9 eV. Counting unstable charges too, 27 of 424 states fell by over 0.1 eV. This record's values include no such further random structures.", "To scale any error here, 0.1 eV is 1.5% of this crystal's gap in HSE06. The tests and other runs of ours that the methods' notes cite mostly used earlier builds of the programs."], "on r²SCAN": ["Aligned by the mean electrostatic potential, HSE06's valence-band top lies 0.72 eV below r²SCAN's, and its conduction-band bottom 0.27 eV above r²SCAN's, whose gap is 5.63 eV with the supercell's settings. Unless it is said below, a deep level stays put while those edges move, so its depth changes by that edge's shift.", "With r²SCAN, VASP also relaxed the states that are stable or nearly so in a larger supercell, of 160 atoms whose images lie 13.2 Å apart, and corrected them likewise. That changed their energies by −0.08 eV at +2, −0.01 eV at +1, +0.01 eV at 0, +0.11 eV at −1, −0.04 eV at −2, −0.03 eV at −3 and −0.10 eV at −4. The results include those changes, while the structures and the relaxation that follows a capture are the first cell's. Any other charge takes the change of the nearest one that was repeated. Counting from the valence-band top, the first cell alone gave (+2/+1) at 0.17 eV; (+1/0) at 2.11 eV; (0/−1) at 3.38 eV; (−1/−2) at 4.54 eV; (−2/−3) at 4.92 eV; (−3/−4) at 6.12 eV. A still larger cell might move (0/−1) and (−1/−2) by up to as much again, either way.", "At a charge of −1, it has 3 N at 2.01 to 2.04 Å and 1 O at 2.03 Å, where Si had 1 O at 1.62 Å and 3 N at 1.72 Å, and lies 0.4 Å off the site, and one O atom has moved 0.7 Å away from the defect's site. At a charge of −2, with one unpaired electron and 74% of the atoms' spin on one Ir, it has 3 N at 1.98 to 2.16 Å, 1 O at 2.13 Å and 1 Si at 2.39 Å, where Si had 1 O at 1.62 Å and 3 N at 1.72 Å, and lies 0.6 Å off the site, and one O atom has moved 1.4 Å off its site. At a charge of 0, with one unpaired electron and 67% of the atoms' spin on one Ir, it has 1 O at 1.92 Å and 3 N at 1.97 Å, where Si had 1 O at 1.62 Å and 3 N at 1.72 Å, and lies 0.3 Å off the site. At a charge of +1, it has 1 O at 1.83 Å and 3 N at 1.90 to 1.95 Å, where Si had 1 O at 1.62 Å and 3 N at 1.72 Å. At a charge of −3, with two unpaired electrons and 75% of the atoms' spin on one Ir, it has 3 N at 2.02 to 2.20 Å, 1 O at 2.13 Å and 1 Si at 2.29 Å, where Si had 1 O at 1.62 Å and 3 N at 1.72 Å, and lies 0.7 Å off the site, and one O atom has moved 1.5 Å away from the defect's site.", "At a charge of −1 the defect can capture a hole from the valence-band top, which frees 3.49 eV. The atoms then move, by 5.3 amu^½ Å in mass-weighted distance, and give 0.95 eV to phonons, so the emission peaks at 2.54 eV. Of that relaxation, 0.28 eV is the correction for the cell's size, mostly for the ions' polarisation beyond it. The motion and its forces are only those within the cell. By the forces that set off that motion, the phonons' mean energy is 78 meV. That makes the band 0.64 eV wide at half its height in the cold, and 0.67 eV at 300 K. The two states' parabolas cross 1.7 eV up, which is the classical barrier to capture without light. Any error in HSE06's gap passes into these energies. Stiff modes rule the phonons' mean energy, and far softer ones the atoms' motion, so that Huang–Rhys factor can't be trusted. This isn't the light of a transition within Ir's own d or f shells, which wasn't calculated. The hole is taken from its band's edge, though by this method it first traps itself in this crystal, by 0.26 eV, which would lower the zero-phonon line by as much. In our tests of an earlier version of this method in GaN, emission peaks were 0.15 to 0.9 eV too low, or 4 to 26% of its gap.", "Where Ir has a partly filled d or f shell, its levels are less sure, since r²SCAN misplaces such a shell. The spin isn't settled, since in the first supercell, with two unpaired electrons the charge of −1 lies only about 0.14 eV higher than with none. That near the valence-band top, and at so high a charge, (+2/+1) may not lie in the gap at all, given the error of the correction for the cell's size.", "These numbers aren't settled, and are only for information. With the Fermi level at the valence-band top, the formation energy came out at 6.63 eV at a charge of +3.", "With the Fermi level at the valence-band top, the formation energy is 33.44 eV at a charge of −5. By these runs that charge is never stable, and in a larger cell the defect may not keep it.", "N₂ and O₂ are taken as no richer than at 1000 K and 1 bar, and all else is at 0 K. With the Fermi level less than 0.19 eV below the conduction-band bottom its energy is below zero, so it would form until it had pushed the Fermi level back.", "The supercell's shape and volume were held, and the strain around this Ir reaches its images, so the formation energies may be too high or too low.", "The size correction reaches 4.7 eV in the first supercell, so the energy at a charge of −3 and −4 is less sure. The level (+2/+1) lies inside r²SCAN's own valence band, and would leave the gap if it moved with that edge to HSE06's. By this method, the last hole at a charge of +2 is bound hardly more deeply, if at all, than one that traps itself in the perfect crystal, which gains 0.26 eV with its self-interaction avoided. So it may belong or pass to the host, and that charge may not be stable. Its structure at a charge of +2 and −4 isn't described here, and may differ by bonds that are broken or made. HSE06 often makes so wide a gap too narrow, by a few tenths of an eV or, in the widest, by over 2 eV, so levels may lie further from one edge or both than is given, and one just inside the true gap may be missed. The edges' error also passes into the formation energies of charged states, and of those with a shallow or localised carrier.", "The chemical potentials rest on energies at 0 K in r²SCAN, by our DFT code, of the elements, the host and any competing phases, each relaxed within its symmetry and searched for lower magnetic states in small cells. Those phases were picked from lists of known and predicted crystals by earlier calculations and learned potentials' estimates, so one may have been missed. Unmeasured cells that seem to be only the host with a little of the guest weren't counted.", "The potentials depend on a compound of which our lists have no measured structure. If it isn't really so stable, the defect would usually cost less."], "on HSE06": ["Our DFT code then relaxed the perfect cell and eleven of the defect's structures in HSE06, on the same lattice. The perfect cell's atoms hardly moved. The valence-band top and the gap of 6.60 eV are HSE06's by our DFT code for the crystal's own cell, whose atoms were relaxed likewise, but on a k-mesh and with its symmetry kept. That narrowed the gap by 0.02 eV.", "At each structure's end our DFT code searched for a lower electronic state, with the net spin free. The atoms were held in that search, so it can miss a state that is lower only once they have moved. At a charge of +3 the state that counts is that search's, with opposed moments and no net spin, and lies 0.05 eV below the state with no net spin from which the search began, which is part of its gain on relaxing.", "At a charge of −2 the defect was also relaxed from the structure and spin that it has in DD-RSH-CAM, which gave no clearly lower state that it holds tightly.", "With r²SCAN, VASP also relaxed the states that are stable or nearly so in a larger supercell, of 160 atoms whose images lie 13.2 Å apart, and corrected them likewise. That changed their energies by −0.08 eV at +2, −0.01 eV at +1, +0.01 eV at 0, +0.11 eV at −1, −0.04 eV at −2, −0.03 eV at −3 and −0.10 eV at −4. HSE06 wasn't run in that cell, and its energies at those charges are given the same changes. A still larger cell might move a level by up to as much again, either way. Any other charge takes the change of the nearest one that was repeated.", "As the Fermi level rises through the gap, the defect's charge goes from +1 to 0, then −1, then −2, then −3, then −4. (+1/0) lies 1.95 eV above the valence-band top and 4.65 eV below the conduction-band bottom. (0/−1) lies 3.29 eV above the valence-band top and 3.30 eV below the conduction-band bottom. (−1/−2) lies 4.49 eV above the valence-band top and 2.11 eV below the conduction-band bottom. (−2/−3) lies 4.85 eV above the valence-band top and 1.75 eV below the conduction-band bottom. (−3/−4) lies 5.95 eV above the valence-band top and 0.64 eV below the conduction-band bottom.", "Counting from the valence-band top, the study from r²SCAN's energies, in HSE06's gap of 6.62 eV on r²SCAN's structure, has (+2/+1) at 0.23 eV; (+1/0) at 2.13 eV; (0/−1) at 3.49 eV; (−1/−2) at 4.39 eV; (−2/−3) at 4.92 eV; (−3/−4) at 6.05 eV.", "At a charge of −1, it has 3 N at 1.99 to 2.03 Å and 1 O at 2.00 Å, where Si had 1 O at 1.62 Å and 3 N at 1.72 Å, and lies 0.4 Å off the site. At a charge of 0, with one unpaired electron and 59% of the atoms' spin on one Ir, it has 1 O at 1.88 Å and 3 N at 1.95 Å, where Si had 1 O at 1.62 Å and 3 N at 1.72 Å, and lies 0.3 Å off the site. At a charge of −2, with one unpaired electron and 64% of the atoms' spin on one Ir, it has 3 N at 1.97 to 2.15 Å and 1 O at 2.10 Å, where Si had 1 O at 1.62 Å and 3 N at 1.72 Å, and lies 0.6 Å off the site, and one O atom has moved 1.4 Å off its site. At a charge of +1, it has 1 O at 1.79 Å and 3 N at 1.87 to 1.92 Å, where Si had 1 O at 1.62 Å and 3 N at 1.72 Å. At a charge of −3, with two unpaired electrons and 64% of the atoms' spin on one Ir, it has 3 N at 2.02 to 2.18 Å, 1 O at 2.09 Å and 1 Si at 2.28 Å, where Si had 1 O at 1.62 Å and 3 N at 1.72 Å, and lies 0.7 Å off the site, and one O atom has moved 1.4 Å away from the defect's site.", "The defect's own relaxation in HSE06 gained 0.27 eV at +3, 0.08 eV at +2, 0.07 eV at +1, 0.07 eV at 0, 0.03 eV at −1, 0.04 eV at −2, 0.02 eV at −3, 0.02 eV at −4 and 0.02 eV at −5.", "At a charge of 0 the defect can capture an electron from the conduction-band bottom, which frees 3.30 eV. Of that relaxation, 0.28 eV is the correction for the cell's size, mostly for the ions' polarisation beyond it. The motion and its forces are only those within the cell. By the forces that set off that motion, the phonons' mean energy is 84 meV. That makes the band 0.70 eV wide at half its height in the cold, and 0.72 eV at 300 K. The two states' parabolas cross 1.2 eV up, which is the classical barrier to capture without light. Any error in HSE06's gap passes into these energies. Stiff modes rule the phonons' mean energy, and far softer ones the atoms' motion, so that Huang–Rhys factor can't be trusted. This isn't the light of a transition within Ir's own d or f shells, which wasn't calculated. This hybrid's light, as it's calculated here, wasn't checked against measurement.", "Where Ir has a partly filled d or f shell, its levels are less sure, since its starting structures and spins come from semilocal functionals, and a hybrid too can misplace such a shell.", "HSE06 often makes so wide a gap too narrow, by a few tenths of an eV or, in the widest, by over 2 eV, so levels may lie further from one edge or both than is given, and one just inside the true gap may be missed."], "on DD-RSH-CAM": ["Our DFT code then relaxed the perfect cell and eleven of the defect's structures in DD-RSH-CAM, on the same lattice. The perfect cell's atoms moved by up to 0.09 Å, which gained 0.27 eV, and the defect's structures were given the same moves beforehand. The valence-band top and the gap of 8.13 eV are DD-RSH-CAM's by our DFT code for the crystal's own cell, whose atoms were relaxed likewise, but on a k-mesh and with its symmetry kept. That narrowed the gap by 0.09 eV. DD-RSH-CAM's share of exact exchange falls from 100% at short range to 31% at long range, which is the inverse of the crystal's electronic permittivity, and is half way between at 0.3 Å.", "At each structure's end our DFT code searched for a lower electronic state, with the net spin free. The atoms were held in that search, so it can miss a state that is lower only once they have moved. At a charge of +3 the state that counts is that search's, with two unpaired electrons, and lies 0.56 eV below the state with no net spin from which the search began, which is part of its gain on relaxing.", "At a charge of −2 the defect was also relaxed from the structure and spin that it has in HSE06, which gave no clearly lower state that it holds tightly.", "With r²SCAN, VASP also relaxed the states that are stable or nearly so in a larger supercell, of 160 atoms whose images lie 13.2 Å apart, and corrected them likewise. That changed their energies by −0.08 eV at +2, −0.01 eV at +1, +0.01 eV at 0, +0.11 eV at −1, −0.04 eV at −2, −0.03 eV at −3 and −0.10 eV at −4. DD-RSH-CAM wasn't run in that cell, and its energies at those charges are given the same changes. A still larger cell might move a level by up to as much again, either way. Any other charge takes the change of the nearest one that was repeated.", "As the Fermi level rises through the gap, the defect's charge goes from +2 to +1, then 0, then −1, then −2, then −3, then −4. (+2/+1) lies 0.60 eV above the valence-band top and 7.53 eV below the conduction-band bottom. (+1/0) lies 2.65 eV above the valence-band top and 5.48 eV below the conduction-band bottom. (0/−1) lies 4.15 eV above the valence-band top and 3.98 eV below the conduction-band bottom. (−1/−2) lies 5.63 eV above the valence-band top and 2.50 eV below the conduction-band bottom. (−2/−3) lies 5.89 eV above the valence-band top and 2.24 eV below the conduction-band bottom. (−3/−4) lies 7.08 eV above the valence-band top and 1.05 eV below the conduction-band bottom.", "Counting from the valence-band top, the study from r²SCAN's energies, in HSE06's gap of 6.6 eV, has (+2/+1) at 0.23 eV; (+1/0) at 2.13 eV; (0/−1) at 3.49 eV; (−1/−2) at 4.39 eV; (−2/−3) at 4.92 eV; (−3/−4) at 6.05 eV. That puts (+2/+1) 6.39 eV, (+1/0) 4.49 eV, (0/−1) 3.13 eV, (−1/−2) 2.23 eV, (−2/−3) 1.70 eV and (−3/−4) 0.57 eV below HSE06's conduction-band bottom.", "At a charge of −1, it has 1 O at 1.97 Å and 3 N at 1.99 to 2.03 Å, where Si had 1 O at 1.61 Å and 3 N at 1.72 Å, and lies 0.4 Å off the site, and one O atom has moved 0.7 Å away from the defect's site. At a charge of 0, with one unpaired electron and 62% of the atoms' spin on one Ir, it has 1 O at 1.87 Å and 3 N at 1.94 Å, where Si had 1 O at 1.61 Å and 3 N at 1.72 Å, and lies 0.3 Å off the site. At a charge of −2, with one unpaired electron and 73% of the atoms' spin on one Ir, it has 1 O at 2.00 Å and 3 N at 2.02 to 2.17 Å, where Si had 1 O at 1.61 Å and 3 N at 1.72 Å, and lies 0.5 Å off the site, and one O atom has moved 0.9 Å away from the defect's site. At a charge of +1, it has 1 O at 1.78 Å and 3 N at 1.85 to 1.92 Å, where Si had 1 O at 1.61 Å and 3 N at 1.72 Å. At a charge of −3, with two unpaired electrons and 69% of the atoms' spin on one Ir, it has 3 N at 2.02 to 2.21 Å, 1 O at 2.08 Å and 1 Si at 2.30 Å, where Si had 1 O at 1.61 Å and 3 N at 1.72 Å, and lies 0.7 Å off the site, and one O atom has moved 1.5 Å away from the defect's site.", "The defect's own relaxation in DD-RSH-CAM gained 1.03 eV at +3, 0.13 eV at +2, 0.10 eV at +1, 0.10 eV at 0, 0.09 eV at −1, 0.48 eV at −2, 0.09 eV at −3, 0.11 eV at −4 and 0.22 eV at −5.", "At a charge of −1 the defect can capture a hole from the valence-band top, which frees 4.15 eV. The atoms then move, by 4.6 amu^½ Å in mass-weighted distance, and give 1.07 eV to phonons, so the emission peaks at 3.08 eV. Of that relaxation, 0.29 eV is the correction for the cell's size, mostly for the ions' polarisation beyond it. The motion and its forces are only those within the cell. By the forces that set off that motion, the phonons' mean energy is 83 meV. That makes the band 0.70 eV wide at half its height in the cold, and 0.73 eV at 300 K. The two states' parabolas cross 2.2 eV up, which is the classical barrier to capture without light. Any error in DD-RSH-CAM's gap passes into these energies. Stiff modes rule the phonons' mean energy, and far softer ones the atoms' motion, so that Huang–Rhys factor can't be trusted. This isn't the light of a transition within Ir's own d or f shells, which wasn't calculated. This hybrid's light, as it's calculated here, wasn't checked against measurement.", "Where Ir has a partly filled d or f shell, its levels are less sure, since its starting structures and spins come from semilocal functionals, and a hybrid too can misplace such a shell.", "In the study in r²SCAN, the last hole at a charge of +2 is bound hardly more deeply, if at all, than one that traps itself in the perfect crystal, which gains 0.26 eV with its self-interaction avoided. So it may belong or pass to the host, and that charge may not be stable. In our tests on oxides of Zn, Cd or main-group metals, DD-RSH-CAM's gap was usually wider than the measured one, in nine of them by 0.7 eV on average. So this gap may be too wide, and levels may lie nearer one edge or both than is given.", "The search can miss holes that are trapped on separate anions, and the hybrid was given a further start for them only where its notes say so, on one choice of atoms. So a state with several holes may lie lower than any here, by some tenths of an eV or more, which would move or add levels on the valence band's side."]}, "run_times": ["HSE06 single point, with a search for lower states, in our DFT code, 2 runs (80 atoms): 199 to 476 s each on 8 vCPUs (AMD EPYC).", "HSE06 relaxation, with a search for lower states, in our DFT code, 12 runs (80 atoms): 94 to 2,049 s each on 8 vCPUs (AMD EPYC, Intel Xeon).", "HSE06 band edges of the host in our DFT code (10 atoms): 11 s on 16 vCPUs (AMD EPYC).", "HSE06 relaxation of the host's own cell in our DFT code (10 atoms): 100 s on 8 vCPUs (Intel Xeon).", "HSE06 band edges of the host in our DFT code (10 atoms): 27 s on 8 vCPUs (Intel Xeon).", "DD-RSH-CAM single point, with a search for lower states, in our DFT code, 2 runs (80 atoms): 254 to 481 s each on 8 vCPUs (AMD EPYC).", "DD-RSH-CAM relaxation, with a search for lower states, in our DFT code, 13 runs (80 atoms): 207 to 2,895 s each on 8 vCPUs (AMD EPYC, Intel Xeon).", "DD-RSH-CAM band edges of the host in our DFT code (10 atoms): 16 s on 16 vCPUs (AMD EPYC).", "DD-RSH-CAM relaxation of the host's own cell in our DFT code (10 atoms): 52 s on 8 vCPUs (AMD EPYC).", "DD-RSH-CAM band edges of the host in our DFT code (10 atoms): 79 s on 8 vCPUs (Intel Xeon).", "HSE06 single point of a reference in our DFT code, 2 runs (1 to 2 atoms): 11 to 20 s each on 8 vCPUs (AMD EPYC).", "r²SCAN single point, with a search for lower states, in our DFT code, 8 runs (80 atoms): 34 to 496 s each on 8 vCPUs (AMD EPYC, Intel Xeon).", "r²SCAN single point of a reference in our DFT code, 2 runs (1 to 2 atoms): 2 to 5 s each on 8 vCPUs (AMD EPYC).", "G₀W₀ of the host in our DFT code (10 atoms): 15 s on 16 vCPUs (AMD EPYC).", "G₀W₀ of a doped supercell in our DFT code, 2 runs (80 atoms): 52 to 54 s each on 16 vCPUs (Intel Xeon)."]}